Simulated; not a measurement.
{"formula": "BaAg2GeTeS3", "space_group": "P1", "property": "Bader charges", "method": {"name": "r²SCAN+rVV10, with Bader's analysis of the density", "program": "our DFT code", "known_error": "In our tests on over 100 crystals, our DFT code's and VASP's mean charges of an element differed by 0.01 e in the median, and by about 0.3 e at most, in perchlorates, where our DFT code's match a calculation with all the electrons."}, "notes": ["Sites are numbered by element in the order of the structure's list, and are given only where an element's atoms differ by 0.05 e or more.", "A Bader charge is not an oxidation state: in a salt it's usually smaller, and in an alloy it also counts how the atoms share the space.", "Our own script averages the atoms' charges, and gives any maximum of the density on a bond between two like atoms of a non-metal or metalloid to those atoms.", "The values leave out spin–orbit coupling.", "The remaining notes are on the crystal's structure and ground state.", "r²SCAN+rVV10 puts Cu's and Ag's filled d levels too high, so such a compound's gap is typically 0.6 to 1.1 eV too narrow, and can close."], "structure": {"cell": {"a": 6.277, "b": 6.355, "c": 6.509, "alpha": 112.88, "beta": 114.03, "gamma": 98.78}, "sites": [["Ag", "1a", 0, 0, 0], ["Ag", "1a", 0.4074, 0.3532, 0.0298], ["Ba", "1a", 0.2233, 0.6607, 0.5462], ["Ge", "1a", 0.6632, 0.1142, 0.4728], ["Te", "1a", 0.0145, 0.497, 0.9019], ["S", "1a", 0.3162, 0.1445, 0.4726], ["S", "1a", 0.6607, 0.1095, 0.1278], ["S", "1a", 0.7252, 0.79, 0.5029]], "relaxed_in": "r²SCAN+rVV10", "starting_structure": "a calculated one from the Open Quantum Materials Database"}, "values": {"mean_charges_e": {"Ag": 0.31, "Ba": 1.5, "Ge": 1.2, "Te": -0.52, "S": -0.93}, "charges_of_unlike_sites_e": {"Ag1": 0.35, "Ag2": 0.27}, "mean_basin_volumes_Å3": {"Ag": 21.5, "Ba": 26.9, "Ge": 14.0, "Te": 36.5, "S": 27.5}}, "ground_state": {"method": "r²SCAN+rVV10", "program": "our DFT code", "energy_above_hull_meV_per_atom": 50, "magnetic_order": "none"}, "run_times": {"this_property": ["Our DFT code, r²SCAN+rVV10 single point with Bader charges (8 atoms, 6×6×6 k-mesh): 25 s on 16 vCPUs (AMD EPYC)."]}}